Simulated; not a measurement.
{"formula": "NiTa8C4S8", "space_group": "R-3m", "property": "band gap", "method": {"name": "HSE06, without phonons or spin–orbit coupling", "program": "dft", "known_error": "In our tests HSE06 left no gap in two magnets that are measured to have one of about 1 eV or more."}, "notes": ["The calculation keeps the crystal's symmetry, so it could miss a gap that needs orbitals or charges to order, or atoms to pair.", "The remaining notes are on the crystal's structure and ground state.", "r²SCAN can give a metal moments that are too large, or that the real one lacks, and can choose the wrong order."], "structure": {"cell": {"a": 6.609, "c": 25.504}, "sites": [["Ni", "3a", 0, 0, 0], ["Ta", "6c", 0, 0, 0.1221], ["Ta", "18h", 0.1632, 0.8368, 0.2119], ["C", "3b", 0, 0, 0.5], ["C", "9d", 0.5, 0, 0.5], ["S", "6c", 0, 0, 0.2757], ["S", "18h", 0.1664, 0.8336, 0.6087]], "relaxed_in": "r²SCAN", "starting_structure": "a calculated one from the Materials Project"}, "values": {"band_gap_eV": 0.0}, "ground_state": {"method": "r²SCAN", "program": "dft", "energy_above_hull_meV_per_atom": 18, "band_gap_eV": 0.0, "band_gap_with_spin_orbit_eV": 0.0, "magnetic_order": "ferromagnetic"}, "notes_on_the_results": {"notes": ["Neither spin has a gap at the Fermi level in HSE06."]}, "run_times": {"this_property": ["HSE06 single point with band energies (21 atoms, 4×4×4 k-mesh, bands at 7 k-points, spin-polarised): 2.1 min on 16 vCPUs (AMD EPYC).", "HSE06 single point with band energies (21 atoms, 4×4×4 k-mesh, bands at 7 k-points, spin-polarised): 1.9 min on 32 vCPUs (AMD EPYC).", "PBEsol+U single point, 6 runs (21 atoms, 16 k-points, spin-polarised): 10 to 21 s each on 4 vCPUs (AMD EPYC), summing to 1.9 min.", "PBEsol+U search for the lowest filling of the orbitals (21 atoms, 16 k-points, spin-polarised, light settings): 6.9 min on 4 vCPUs (AMD EPYC).", "Together these used 2.1 vCPU-hours."]}}